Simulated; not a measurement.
{"formula": "BaTiSi3O9", "space_group": "P-6c2", "property": "relaxed structure and ground state", "method": {"name": "HSEsol", "program": "dft", "in_general": "The crystal is relaxed with density functional theory in a plane-wave PAW code, using HSEsol, a hybrid of PBEsol with a quarter of exact exchange at short range, with spin. DFT starts from a learned potential's guess (PET-MAD or PET-OMat) where that lies near the starting structure, and from the starting structure too where the guess goes far. A few collinear magnetic orders are tried wherever a moment survives, and the relaxation keeps the starting symmetry unless such an order lowers it. All this is at 0 K, for perfectly ordered crystals, without zero-point energy, spin–orbit coupling, a Hubbard U or long-range dispersion forces. Here r²SCAN relaxes each crystal first and searches its magnetic orders. HSEsol then relaxes it again on a coarser k-mesh, and its energy is corrected to the usual mesh by the change that r²SCAN shows between the two. In HSE06, where we tested it, that leaves an error of about 2 meV per atom in an insulator, and up to 20 in a metal. Where both functionals give a crystal no moments and a gap of over 0.15 eV, and r²SCAN shows that the coarser mesh displaces its structure, that is corrected in the same way.", "caveats": ["HSEsol keeps HSE06's screening length, which HSE06's authors chose partly by its agreement with 13 solids' measured band gaps, and this crystal may have been among them."]}, "values": {"volume_Å3_per_atom": 13.11, "density_g_per_cm3": 3.74, "formation_energy_eV_per_atom": -3.163, "band_gap_eV": 5.18, "least_direct_gap_eV": 5.21, "magnetic_order": "none"}, "structure": {"cell": {"a": 6.595, "c": 9.741}, "sites": [["Ba", "2a", 0, 0, 0], ["Ti", "2c", "1/3", "2/3", 0], ["Si", "6k", 0.4471, 0.0433, 0.25], ["O", "6k", 0.4114, 0.2721, 0.25], ["O", "12l", 0.0982, 0.4206, 0.1127]], "relaxed_in": "HSEsol", "starting_structure": "a measured one from the Crystallography Open Database", "before_relaxation": {"space_group": "P-6c2", "cell": {"a": 6.641, "c": 9.759}, "sites": [["Ba", "2a", 0, 0, 0], ["Ti", "2c", "1/3", "2/3", 0], ["Si", "6k", 0.4484, 0.0439, 0.25], ["O", "6k", 0.4132, 0.2726, 0.25], ["O", "12l", 0.0969, 0.4213, 0.1128]]}}, "measured": ["Measured at an unlisted temperature: a = 6.641 Å and c = 9.759 Å (Fischer, Zeitschrift für Kristallographie 129, 222, 1969; COD 9008168). The relaxed volume is 1.6% smaller. In the measured cell, the relaxed fractional coordinates put every atom within 0.02 Å of its measured place."], "notes_on_the_results": {"notes": ["Relaxed BaTiSi₃O₉: space group P-6c2, 28 atoms in the primitive cell, 13.11 Å³ per atom, 3.74 g/cm³", "Neighbours: Ba has 12 O (6 at 2.74 and 6 at 3.41 Å). Ti has 6 O at 1.93 Å [TiO₆ octahedron]. Si has 4 O (2 at 1.60, 1 at 1.63 and 1 at 1.64 Å) [SiO₄ tetrahedron, angles 106 to 113°]. O1 has 2 Si at 1.63 and 1.64 Å (133° apart) and 2 Ba at 3.41 Å. O2 has 1 Si at 1.60 Å, 1 Ti at 1.93 Å (Si–O–Ti 137°) and 1 Ba at 2.74 Å. The shortest Si–Si distance is 2.99 Å, Ti–Si 3.29 Å, Ba–Si 3.72 Å and Ba–Ti 3.81 Å.", "Formation energy: −3.163 eV per atom, from bcc Ba (space group Im-3m), ω-Ti (space group P6/mmm, ferrimagnetic in the lowest state that our search found in HSEsol, unlike the real metal; HSEsol puts this form 27 meV per atom lower than hcp Ti), Si (space group Fd-3m) and O₂ molecules.", "Magnetism: no moments.", "r²SCAN had relaxed the crystal to 13.41 Å³ per atom.", "Band gap (HSEsol): 5.18 eV, indirect, from M to Γ. The least direct gap is 5.21 eV, at M. On this structure r²SCAN's gap is 3.86 eV, and its least direct gap is 3.89 eV."]}, "run_times": {"this_calculation": ["r²SCAN single point, 4 runs (28 atoms): from 8 s (18 k-points) to 35 s (144 k-points) on 4 vCPUs (AMD EPYC), summing to 93 s.", "r²SCAN relaxation (28 atoms, 48 k-points, 6 steps): 13 s on 16 vCPUs (AMD EPYC).", "HSEsol relaxation (28 atoms, 18 k-points, 6 steps): 3.2 min on 16 vCPUs (AMD EPYC).", "r²SCAN single point with band energies, 2 runs (28 atoms, 48 k-points): 8 s (bands at 19 k-points) and 21 s (bands at 48 k-points) on 16 vCPUs.", "HSEsol single point with band energies (28 atoms, 18 k-points, bands at 1 k-point): 44 s on 16 vCPUs (AMD EPYC).", "Together these used 80 vCPU-minutes."]}}